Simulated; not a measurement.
{"formula": "Nb4ZnGaC2", "space_group": "P-6m2", "property": "orbital make-up of the electronic states", "method": {"name": "r²SCAN, with Löwdin's projections of the states", "program": "our DFT code", "known_error": "In our tests on 61 crystals, our DFT code and VASP agreed within 0.05 eV on a centre and 1 point on a share nine times in ten, but another choice of orbitals often changes a share by 10 to 60% of itself, and typically moves a centre by 0.1 eV, or by 0.3 for an early metal's d and 0.7 for a metal's p."}, "notes": ["Our DFT code projects the states on free atoms' orbitals, made orthogonal by Löwdin's method, and our own script averages over energy, so counts and shares are approximate.", "A shell's centre is the mean energy of the middle 80% of its filled states, over all its element's atoms, and its marks are the means around their 10% and 90% points. Its count includes its share of the bonds, so a formally empty shell has one too.", "In our tests against measurement (in arXiv:1505.05245 and arXiv:2007.11150), r²SCAN put the d states of Zn and Cd 1.6 to 3.2 eV too high.", "Energies are from the Fermi level, and states are counted down to −17 eV. A shell may have gaps between its marks, so its centre is a mean and needn't be a level. Weight in a distant band can pull a mark far out, and the centre too.", "Densities of states are of both spins, and are converged to about 5%, except beside narrow peaks and in dips. Those at the Fermi level are averaged over about 0.1 eV, so beside a steep edge they take in its tail.", "The rest of the states lies in shells that aren't named, such as most elements' outer s, or in no orbital, as between the atoms. Most metals' empty p shells aren't projected on, so their neighbours' counts and shares take in part of that weight."], "structure": {"cell": {"a": 3.145, "c": 13.553}, "sites": [["Nb", "2g", 0, 0, 0.3399], ["Nb", "2h", "1/3", "2/3", 0.1622], ["Zn", "1a", 0, 0, 0], ["Ga", "1d", "1/3", "2/3", 0.5], ["C", "2i", "2/3", "1/3", 0.2493]], "relaxed_in": "r²SCAN", "starting_structure": "a calculated one, made by putting other elements into a structure from the Materials Project or the Crystallography Open Database and relaxing it with the learned potential PET-OMat"}, "values": {"filled_shells": {"Nb 4d": {"electrons_per_atom": 4.2, "centre_eV": -3.1, "lower_mark_eV": null, "upper_mark_eV": -0.7}, "Zn 3d": {"electrons_per_atom": 9.9, "centre_eV": -6.9, "lower_mark_eV": -7.1, "upper_mark_eV": -6.6}, "Ga 4s": {"electrons_per_atom": 1.1, "centre_eV": -6.52, "lower_mark_eV": -8.9, "upper_mark_eV": -3.5}, "Ga 4p": {"electrons_per_atom": 2.1, "centre_eV": -3.01, "lower_mark_eV": -7.3, "upper_mark_eV": -1.3}, "C 2p": {"electrons_per_atom": 3.1, "centre_eV": -4.7, "lower_mark_eV": -6.0, "upper_mark_eV": -3.2}}, "states_at_the_fermi_level_per_eV_per_atom": 0.37, "mean_states_per_eV_per_atom_in_ranges_from_the_fermi_level": {"−1.5 to 0 eV": 0.5, "−0.3 to 0 eV": 0.42, "0 to 0.3 eV": 0.39, "0 to 1.5 eV": 0.5}, "shares_at_the_fermi_level_percent": {"Nb 4d": 84, "Ga 4p": 6, "C 2p": 4, "Zn 3d": 1, "the rest": 5}, "states_at_the_fermi_level_per_eV_per_atom_of_its_element": {"Nb 4d": 0.62, "Zn 3d": 0.019, "Ga 4s": 0.009, "Ga 4p": 0.19, "C 2p": 0.055}}, "ground_state": {"method": "r²SCAN", "program": "our DFT code", "energy_above_hull_meV_per_atom": 45, "magnetic_order": "none"}, "notes_on_the_results": {"notes": ["Part of Nb 4d lies far down, among the s bands, which pull its lower mark down to −7.6 eV, so that isn't given as a value.", "Within 1.5 eV of the Fermi level the density of states, per eV and atom and averaged over about 0.1 eV, is highest (0.72) at −1.30 eV. It stays above half of that from −1.58 to −0.73 eV, which reaches beyond those 1.5 eV. Within 1.5 eV of the Fermi level it is lowest (0.26) at −0.60 eV."]}, "run_times": {"this_property": ["Our DFT code, r²SCAN single point with density of states (8 atoms, 507 k-points, 2,880-point k-mesh for the density of states): 50 s on 4 vCPUs (AMD EPYC)."]}}